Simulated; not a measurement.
{"formula": "CsNpBr6", "space_group": "R-3m", "property": "refractive index and optical absorption", "method": {"name": "r²SCAN+rVV10 by independent particles, moved to HSE06's gap, without excitons, local fields, phonons or spin–orbit coupling", "program": "dft", "known_error": "We have no test on magnets, and in our tests on 54 other crystals with direct gaps over 1.2 eV, it missed the refractive index measured below the gap by 3% on average."}, "notes": ["Spin–orbit coupling, which is left out, splits a partly filled f shell, and may change the gap and this spectrum markedly.", "The onsets share the error of HSE06's gap. We have no test on such magnets, and in our tests on four magnetic dioxides of actinides HSE06 missed the measured gap by 0.3 eV on average.", "The remaining notes are on the crystal's structure and ground state.", "A partly filled 5f shell has several states in r²SCAN, and a calculation can end in one that is up to 0.1 eV per atom above the lowest, with another gap and another ranking of the magnetic orders.", "The ground state's moments on neptunium are the spins alone, without the orbital moments that spin–orbit coupling brings. The real moments on neptunium, and their order, may be quite different, or they may vanish.", "r²SCAN puts the filled 5f levels of neptunium too high and the empty ones too low, so the real gap may be much wider than r²SCAN's, as it was by 1.5 to 2 eV in our tests of three dioxides.", "r²SCAN+rVV10 can choose the wrong magnetic order, or give one to a crystal that really has none."], "caution": "Some of these results are doubtful; see the notes after them.", "structure": {"cell": {"a": 10.372, "c": 9.528}, "sites": [["Cs", "3a", 0, 0, 0], ["Np", "3b", 0, 0, 0.5], ["Br", "18h", 0.1203, 0.8797, 0.6658]], "relaxed_in": "r²SCAN+rVV10", "starting_structure": "a calculated one from the Open Quantum Materials Database"}, "values": {"refractive_index_at_long_wavelengths": 2.03, "electronic_permittivity": 4.12, "refractive_index_at_589_nm": 2.35, "refractive_index_at_589_nm_by_polarisation": {"across c": 2.38, "along c": 2.3}, "birefringence_at_long_wavelengths": 0.017, "birefringence_at_589_nm": 0.087, "abbe_number": null, "onset_of_direct_absorption_at_1_per_μm_eV": 2.03, "onset_above_band_gap_eV": 0.55, "onset_of_direct_absorption_at_10_per_μm_eV": 2.45, "direct_absorption_at_589_nm_per_μm": 1.8, "efficiency_of_an_ideal_solar_cell_0.5_μm_thick_by_direct_absorption_percent": 17.5}, "ground_state": {"method": "r²SCAN+rVV10", "program": "dft", "energy_above_hull_meV_per_atom": 46, "magnetic_order": "antiferromagnetic"}, "notes_on_the_results": {"notes": ["Every transition is moved up by 0.94 eV, which makes the least direct gap 1.62 eV, as in HSE06. The band gap in HSE06 is 1.49 eV, and without phonons nothing is absorbed between the two.", "The transition across r²SCAN+rVV10's least direct gap is forbidden or nearly so: its Kane energy 2|p|²/m is under 0.01 eV. No transition at that point up to 3.0 eV higher has a mean Kane energy of 1 eV.", "Direct absorption that is under 1 per μm, but can still matter in a thick piece, begins at the least direct gap of 1.62 eV.", "Some polarisation reaches 1 per μm at 1.84 eV, and at 2.21 eV all of them do, a spread of 0.37 eV. By axis, it is first reached at 1.88 eV across c and 2.19 eV along c. In between, the strongest absorption falls back to 0.86 per μm, at 1.98 eV.", "Up to 9 eV, the mean ε₂, smoothed by 0.1 eV, has 5 peaks, of which the lowest in energy and the most prominent are 2.2 at 2.7 eV, 2.7 at 3.4 eV, 2.1 at 5.8 eV and 3.0 at 7.3 eV.", "Light of 589 nm lies above the direct gap, so the index there is the real part of a complex one, which we haven't tested and which can change fast with the wavelength. The mean index doesn't rise from 656 nm to 486, where it is 2.24 and 2.13, so it has no Abbe number.", "Sunlight (AM1.5G) offers 29.4 mA/cm² above the band gap of 1.49 eV, of which a film 500 nm thick on a mirror, with no reflection at its front, absorbs 16.2 by direct transitions. With only the radiative loss of a perfect absorber with that gap, a film's efficiency would be 17.5%. That is as uncertain as the absorption near the edge.", "The shift exceeds the gap that it corrects, so the strength of the absorption near the edge is uncertain. Where that absorption is strong, the index is uncertain too, even at long wavelengths. In a magnet one shift for all transitions is crude, and those within an ion's own shell, which colour many such crystals, are missing. With Np, spin–orbit coupling could lower the edge by anything from almost nothing to about 1.2 eV, and no value from this spectrum is corrected for that. If p, d or f levels of Np form a band edge, spin–orbit coupling mixes them, which can brighten a weak or forbidden transition, though not one that parity forbids, and can shrink the spread between polarisations. r²SCAN+rVV10 misplaces the f levels of Np, so the transitions from or to them are unreliable.", "The order of its spins splits polarisations that the given structure makes alike, so the spread of the onsets is unsure, and the birefringence may owe something to that order."]}, "run_times": {"this_property": ["HSE06 single point with band energies, 2 runs (16 atoms, 12 k-points, bands at 6 k-points, spin-polarised): 18 to 20 min each on 16 vCPUs.", "PBEsol+U single point, 2 runs (16 atoms, 6 k-points, spin-polarised): 23 to 55 s each on 4 vCPUs (Intel Xeon).", "PBEsol+U search for the lowest filling of the orbitals (16 atoms, 6 k-points, spin-polarised, light settings): 5.3 min on 4 vCPUs (Intel Xeon).", "r²SCAN+rVV10 single point with independent-particle optics, 2 runs (16 atoms, 80 k-points, spin-polarised): 95 s (1 k-point for the optics, 52 empty bands) and 19 min (124 empty bands, k·p interpolation between the k-points) on 16 vCPUs.", "Together these used 16 vCPU-hours."]}}